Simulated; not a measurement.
{"formula": "BaHf(AsO4)2", "space_group": "C2/m", "property": "shifts of the vibrations at Γ with pressure", "method": {"name": "harmonic modes at Γ, from force constants by perturbation theory in r²SCAN, in cells with 2% less and more volume, with the shape and atoms relaxed", "program": "The DFT code, with our own scripts for the modes and their slopes", "known_error": "In our tests on 14 insulators without moments, half of 62 measured slopes, all under 10 cm⁻¹ per GPa, were met within 0.4, and nine in ten within 1.1."}, "notes": ["A Grüneisen parameter is −d ln ν/d ln V, and a slope is that times the frequency over the bulk modulus, both at zero pressure and 0 K.", "Under 50 cm⁻¹ neither a Grüneisen parameter nor a slope counts as a value, since a small error in the forces can change them much.", "In our tests, two codes' Grüneisen parameters differed by up to 0.15 for lines above 170 cm⁻¹, and mostly by up to 0.4 for those from 90 to 150, and none under 90 was compared. For a line near 90 cm⁻¹ that pressure softens fast, they were −5.9 and −4.4.", "Polar modes are taken at their transverse frequencies.", "The cell's angles change too, so the axes' changes needn't add up to the volume's.", "Wavevectors q are in the reciprocal axes of the conventional cell.", "The values leave out spin–orbit coupling.", "The remaining notes are on the crystal's structure and ground state.", "The gap in r²SCAN is typically 20 to 30% too narrow, by our tests."], "caution": "Some of these results are doubtful; see the notes after them.", "structure": {"cell": {"a": 8.609, "b": 5.567, "c": 7.973, "beta": 93.61}, "sites": [["Ba", "2a", 0, 0, 0], ["Hf", "2c", 0, 0, 0.5], ["As", "4i", 0.3688, 0, 0.7162], ["O", "4i", 0.2328, 0, 0.5562], ["O", "4i", 0.3074, 0, 0.9091], ["O", "8j", 0.0194, 0.252, 0.3083]], "relaxed_in": "r²SCAN", "starting_structure": "a calculated one, made by putting other elements into a structure from the Materials Project or the Crystallography Open Database and relaxing it with the learned potential PET-OMat"}, "values": {"highest_mode_slope_cm-1_per_GPa": 1.1, "highest_mode_gruneisen_parameter": 0.05, "least_gruneisen_parameter_of_modes_from_50_cm-1": -0.8, "modes": [{"frequency_cm-1": 27, "symmetry": "Au", "allowed_in": "infrared", "gruneisen_parameter": null, "slope_cm-1_per_GPa": null, "kinetic_energy_and_motion": "Ba 59%, O 32%"}, {"frequency_cm-1": 62, "symmetry": "Bu", "allowed_in": "infrared", "gruneisen_parameter": 1.4, "slope_cm-1_per_GPa": 1.9, "kinetic_energy_and_motion": "Ba 75%, Hf 16%"}, {"frequency_cm-1": 96, "symmetry": "Au", "allowed_in": "infrared", "gruneisen_parameter": -0.8, "slope_cm-1_per_GPa": -1.8, "kinetic_energy_and_motion": "O 60%, Hf 25%; turns AsO₄ groups"}, {"frequency_cm-1": 105, "symmetry": "Bg", "allowed_in": "Raman", "gruneisen_parameter": 1.5, "slope_cm-1_per_GPa": 3.6, "kinetic_energy_and_motion": "O 97%; turns AsO₄ groups"}, {"frequency_cm-1": 116, "symmetry": "Bu", "allowed_in": "infrared", "gruneisen_parameter": 2.3, "slope_cm-1_per_GPa": 6.0, "kinetic_energy_and_motion": "Ba 44%, O 36%, As 18%"}, {"frequency_cm-1": 117, "symmetry": "Ag", "allowed_in": "Raman", "gruneisen_parameter": 1.4, "slope_cm-1_per_GPa": 3.7, "kinetic_energy_and_motion": "O 53%, As 47%; shifts AsO₄ groups"}, {"frequency_cm-1": 152, "symmetry": "Bu", "allowed_in": "infrared", "gruneisen_parameter": 2.0, "slope_cm-1_per_GPa": 7.0, "kinetic_energy_and_motion": "O 39%, Ba 33%, Hf 25%"}, {"frequency_cm-1": 154, "symmetry": "Bg", "allowed_in": "Raman", "gruneisen_parameter": 2.3, "slope_cm-1_per_GPa": 8.1, "kinetic_energy_and_motion": "O 53%, As 47%; shifts AsO₄ groups"}, {"frequency_cm-1": 173, "symmetry": "Ag", "allowed_in": "Raman", "gruneisen_parameter": 0.51, "slope_cm-1_per_GPa": 2.0, "kinetic_energy_and_motion": "As 53%, O 47%; shifts AsO₄ groups"}, {"frequency_cm-1": 178, "symmetry": "Au", "allowed_in": "infrared", "gruneisen_parameter": 0.07, "slope_cm-1_per_GPa": 0.3, "kinetic_energy_and_motion": "O 91%; turns AsO₄ groups"}, {"frequency_cm-1": 186, "symmetry": "Bu", "allowed_in": "infrared", "gruneisen_parameter": 0.09, "slope_cm-1_per_GPa": 0.4, "kinetic_energy_and_motion": "Hf 53%, O 28%, As 18%"}, {"frequency_cm-1": 211, "symmetry": "Au", "allowed_in": "infrared", "gruneisen_parameter": 0.93, "slope_cm-1_per_GPa": 4.5, "kinetic_energy_and_motion": "O 63%, Hf 32%"}, {"frequency_cm-1": 233, "symmetry": "Bg", "allowed_in": "Raman", "gruneisen_parameter": 1.41, "slope_cm-1_per_GPa": 7.5, "kinetic_energy_and_motion": "O 100%; turns AsO₄ groups"}, {"frequency_cm-1": 287, "symmetry": "Bu", "allowed_in": "infrared", "gruneisen_parameter": 0.26, "slope_cm-1_per_GPa": 1.7, "kinetic_energy_and_motion": "O 50%, Hf 29%, As 20%"}, {"frequency_cm-1": 298, "symmetry": "Ag", "allowed_in": "Raman", "gruneisen_parameter": 0.73, "slope_cm-1_per_GPa": 5.0, "kinetic_energy_and_motion": "O 77%, As 23%"}, {"frequency_cm-1": 320, "symmetry": "Bu", "allowed_in": "infrared", "gruneisen_parameter": 0.77, "slope_cm-1_per_GPa": 5.7, "kinetic_energy_and_motion": "O 96%; bends AsO₄ groups"}, {"frequency_cm-1": 329, "symmetry": "Au", "allowed_in": "infrared", "gruneisen_parameter": 0.49, "slope_cm-1_per_GPa": 3.7, "kinetic_energy_and_motion": "O 76%, As 23%; bends AsO₄ groups"}, {"frequency_cm-1": 354, "symmetry": "Bu", "allowed_in": "infrared", "gruneisen_parameter": 0.51, "slope_cm-1_per_GPa": 4.1, "kinetic_energy_and_motion": "O 69%, As 25%; bends AsO₄ groups"}, {"frequency_cm-1": 362, "symmetry": "Ag", "allowed_in": "Raman", "gruneisen_parameter": 0.93, "slope_cm-1_per_GPa": 7.7, "kinetic_energy_and_motion": "O 95%; bends AsO₄ groups"}, {"frequency_cm-1": 380, "symmetry": "Bg", "allowed_in": "Raman", "gruneisen_parameter": 0.43, "slope_cm-1_per_GPa": 3.7, "kinetic_energy_and_motion": "O 80%, As 20%; bends AsO₄ groups"}, {"frequency_cm-1": 380, "symmetry": "Ag", "allowed_in": "Raman", "gruneisen_parameter": 0.46, "slope_cm-1_per_GPa": 4.0, "kinetic_energy_and_motion": "O 76%, As 24%; bends AsO₄ groups"}, {"frequency_cm-1": 413, "symmetry": "Au", "allowed_in": "infrared", "gruneisen_parameter": 0.49, "slope_cm-1_per_GPa": 4.6, "kinetic_energy_and_motion": "O 73%, As 22%; bends AsO₄ groups"}, {"frequency_cm-1": 414, "symmetry": "Bg", "allowed_in": "Raman", "gruneisen_parameter": 0.7, "slope_cm-1_per_GPa": 6.6, "kinetic_energy_and_motion": "O 84%, As 16%; bends AsO₄ groups"}, {"frequency_cm-1": 467, "symmetry": "Bu", "allowed_in": "infrared", "gruneisen_parameter": 0.58, "slope_cm-1_per_GPa": 6.2, "kinetic_energy_and_motion": "O 70%, As 25%; bends AsO₄ groups"}, {"frequency_cm-1": 514, "symmetry": "Ag", "allowed_in": "Raman", "gruneisen_parameter": 0.71, "slope_cm-1_per_GPa": 8.4, "kinetic_energy_and_motion": "O 87%; bends AsO₄ groups"}, {"frequency_cm-1": 762, "symmetry": "Au", "allowed_in": "infrared", "gruneisen_parameter": 0.29, "slope_cm-1_per_GPa": 5.0, "kinetic_energy_and_motion": "O 84%, As 16%; stretches As–O antisymmetrically"}, {"frequency_cm-1": 795, "symmetry": "Bg", "allowed_in": "Raman", "gruneisen_parameter": 0.29, "slope_cm-1_per_GPa": 5.2, "kinetic_energy_and_motion": "O 86%; stretches As–O antisymmetrically"}, {"frequency_cm-1": 801, "symmetry": "Bu", "allowed_in": "infrared", "gruneisen_parameter": 0.18, "slope_cm-1_per_GPa": 3.3, "kinetic_energy_and_motion": "O 87%; stretches As–O antisymmetrically"}, {"frequency_cm-1": 833, "symmetry": "Ag", "allowed_in": "Raman", "gruneisen_parameter": 0.18, "slope_cm-1_per_GPa": 3.4, "kinetic_energy_and_motion": "O 88%; stretches As–O antisymmetrically"}, {"frequency_cm-1": 867, "symmetry": "Bu", "allowed_in": "infrared", "gruneisen_parameter": 0.17, "slope_cm-1_per_GPa": 3.3, "kinetic_energy_and_motion": "O 80%, As 20%; stretches As–O antisymmetrically"}, {"frequency_cm-1": 893, "symmetry": "Ag", "allowed_in": "Raman", "gruneisen_parameter": 0.1, "slope_cm-1_per_GPa": 2.0, "kinetic_energy_and_motion": "O 90%; stretches As–O"}, {"frequency_cm-1": 895, "symmetry": "Bu", "allowed_in": "infrared", "gruneisen_parameter": 0.05, "slope_cm-1_per_GPa": 1.0, "kinetic_energy_and_motion": "O 98%; stretches As–O symmetrically"}, {"frequency_cm-1": 960, "symmetry": "Ag", "allowed_in": "Raman", "gruneisen_parameter": 0.05, "slope_cm-1_per_GPa": 1.1, "kinetic_energy_and_motion": "O 88%; stretches As–O"}], "bulk_modulus_GPa": 44, "percent_change_of_axes_for_1_percent_of_volume": {"a": 0.61, "b": 0.06, "c": 0.3}}, "ground_state": {"method": "r²SCAN", "program": "dft", "energy_above_hull_meV_per_atom": 0, "magnetic_order": "none"}, "notes_on_the_results": {"notes": ["Its harmonic spectrum, by frozen waves, has a mode of 42i cm⁻¹ at q = (1, 0, 1/2), so the crystal may distort at 0 K, and all of this is for the undistorted structure."]}, "run_times": {"this_property": ["r²SCAN relaxation in a fixed cell, 7 runs (12 atoms, 243 k-points): from 12 s (2 steps) to 28 s (5 steps) on 16 vCPUs (AMD EPYC), summing to 2.3 min.", "r²SCAN DFPT Γ-point phonons with their ground state, 3 runs (12 atoms, 48 k-points): 22 to 37 s each on 16 vCPUs (Intel Xeon), summing to 87 s.", "Together these used 60 vCPU-minutes."]}}